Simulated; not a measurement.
{"what": "The least recoil energy that knocks O off a surface, as in sputtering and in the ion step of plasma atomic layer etching", "surface": "fluorinated monoclinic ZrO₂(-111), with 18.0 F per nm²", "kick": "It's given to the O atom, along the outward normal.", "series": "Other records change the material, its ending, the modifier, its coverage, the kicked atoms or the angle.", "method": "Born–Oppenheimer molecular dynamics in plane-wave PAW DFT, with r²SCAN in VASP, a cutoff of 400 eV and no dipole correction. It has Γ alone, Gaussian smearing of 0.08 eV, whose free energy it follows, and the PAW files F, O and Zr_sv.", "search": "The kicked atoms are given one common velocity, and the rest start still, at 0 K. Velocity Verlet moves them on VASP's forces, with no thermostat and a time step that keeps each move under about 0.1 Å. As bonds stretch, the electrons are solved again from spin-polarised starts, and a lower state is taken. A trial near the threshold then goes back to about where that state became the lower. The energy that it still gains is added to the outward motion of the kicked atoms and their ligands. A trial ends once the leading atom has turned back, or has come clear, with whatever it carries, by 2.5 Å more than the covalent radii's sum and at least 4 Å, or by 0.8 Å less once it's over the whole slab and pulled by under 0.2 eV/Å. One that does neither in 1.6 ps or 700 steps, or that nears the slab's next image, counts as not leaving. One that is clear counts as leaving if it has energy to spare. That is its kinetic energy along the normal, less the binding that remains and the numerical drift of the total energy, of which a hot molecule, or one with atoms that weren't kicked, is charged only its rise's share. The binding comes from the slab and the fragment calculated apart, each neutral and as it stands. Kicks are tried until one that takes it off and one that doesn't lie within 6%. That assumes that a stronger kick never does less, which can fail where the atom runs into others or can take them with it. Where that seemed likely, a weaker kick was tried too.", "limits": "This is one site and one direction, and counts only the first flight. What leaves is taken to be neutral, and the electrons stay in their lowest state that was found. Their total spin is free to change, which a real flight may be too quick for, and would then cost more. There are no vibrations, which would spread the threshold, and no spin–orbit coupling, which would lower it for a heavy open-shell atom. It isn't the ion energy at which sputtering begins, since an ion passes on only part of its energy, and that has to be turned outwards.", "check_against_measurements": "Three thresholds in r²SCAN were checked against electron-beam damage. A threshold's largest part is the energy to free an atom, which was checked by 24 elements' cohesive energies, without zero-point or spin–orbit terms. In r²SCAN those are a mean of 0.36 eV (6%) off, and the differences between elements 0.51 eV (25%), of which 94% have the right sign. The three thresholds meet the marks that were set beforehand, and those differences miss theirs, of 20%. Neither check has a surface of this sort, so it's unchecked.", "slab": "Zr₃₆F₄₈O₄₈, over 133 Å². The slab was cut from the bulk crystal, with 3 trilayers, of which the lowest is held. Some of the top layer's O were each exchanged for two F, at places that were sought with the learned potential PET-MAD and ranked in r²SCAN+rVV10. That layer is an oxyfluoride, with about a quarter of the F below the surface. Its back has the same ending, which is held too. A search found a rearranged form of the unmodified surface that r²SCAN+rVV10 puts 1.83 eV a cell lower, which wasn't used. Its lattice is r²SCAN+rVV10's, from our DFT code. Its free atoms were relaxed in r²SCAN in VASP, to a largest force of 0.03 eV/Å.", "threshold_in_r²SCAN": {"eV": 10.8, "between_eV": [10.53, 11.11], "found": "as the middle of those two kicks, to within 2.7%", "the_O_leaves_just_above_it_as": "O", "ratio_to_the_frozen_removal_energy": 1.14}, "the_kicked_atoms": {"about": "In r²SCAN, before the kick. Bonds are judged by distance, up to 1.25 times the covalent radii's sum, but none is counted between a compound's cations, and only one for an H on a non-metal. Bader's charges scatter by about 0.1 e between like atoms.", "kicked_mass_Da": 16.0, "depth_of_the_O_under_the_highest_atom_Å": 1.89, "bonds_to_the_rest_Å": {"O–Zr": [1.97, 2.04, 2.16]}, "Bader_charges_e": {"the_kicked_O": -1.26, "mean_of_the_atoms_that_hold_it": {"Zr": 2.75}}, "the_slab's_gap_on_these_k_points_eV": 4.7}, "frozen_removal_energy": {"about": "The energy to take the kicked atoms far away with every atom frozen, theirs and the slab's, as single points on the r²SCAN structure. The slab and the free atoms are each neutral, and each the lowest that a few starting spins led to. The other methods start from r²SCAN's electronic states, and only rVV10 has long-range dispersion. Nothing relaxes, so it's more than a desorption energy.", "eV": {"r²SCAN": 9.5, "r²SCAN+rVV10": 9.62, "PBEsol": 9.85, "RPBE": 8.74, "HSE06": 9.22}, "the_methods": "agree that it costs energy", "spread_eV": 1.11, "spread_%_of_r²SCAN's": 11.7, "moments_in_r²SCAN_μB": {"free O": 2, "the slab that is left": 0.0}}, "trials_in_r²SCAN": [{"kick_eV": 10.53, "outcome": "the O turned back", "after_fs": 103, "steps_calculated": 54, "highest_rise_Å": 3.08, "gained_by_changes_of_spin_state_eV": 0.13, "drift_of_the_total_energy_%_of_the_kick": 0.9}, {"kick_eV": 11.11, "outcome": "O leaves", "after_fs": 78, "steps_calculated": 48, "highest_rise_Å": 3.79, "kinetic_energy_along_the_normal_eV": 0.46, "binding_that_remains_eV": 0.04, "spare_eV": 0.33, "gained_by_changes_of_spin_state_eV": 0.17, "drift_of_the_total_energy_%_of_the_kick": 0.7}, {"kick_eV": 13.61, "outcome": "O leaves", "after_fs": 45, "steps_calculated": 47, "highest_rise_Å": 3.81, "kinetic_energy_along_the_normal_eV": 3.36, "binding_that_remains_eV": 0.09, "spare_eV": 3.21, "gained_by_changes_of_spin_state_eV": 0.04, "drift_of_the_total_energy_%_of_the_kick": 0.4}], "least_energy_of_a_particle_that_could_give_the_kick": {"about": "By the kinematics of one elastic head-on collision, from the r²SCAN threshold. They hold only for one direct hit from behind the atom, as by an electron that has crossed a thin foil, and aren't thresholds for a plasma's ions.", "an_ion_eV": {"He": 16.9, "Ne": 11.0, "Ar": 13.2, "Kr": 20.1, "Xe": 27.9}, "an_electron_keV": 73.6}, "tests_of_the_method": {"The frozen removal energy in r²SCAN on a shifted 2×2 mesh": {"eV": 9.51, "difference_eV": 0.01, "difference_%": 0.1}}, "structure": {"about": "In Å, with atoms counted from 0.", "cell": [[11.97, 0.0, 0.0], [-4.981, 11.115, 0.0], [0.0, 0.0, 24.9]], "symbols": ["F", "F", "F", "F", "F", "F", "F", "F", "F", "F", "F", "F", "F", "F", "F", "F", "F", "F", "Zr", "Zr", "Zr", "O", "O", "O", "Zr", "Zr", "Zr", "Zr", "Zr", "Zr", "F", "F", "F", "Zr", "Zr", "Zr", "F", "F", "F", "O", "O", "O", "O", "O", "O", "O", "O", "O", "O", "O", "O", "O", "O", "O", "O", "O", "O", "Zr", "Zr", "Zr", "O", "O", "O", "Zr", "Zr", "Zr", "Zr", "Zr", "Zr", "O", "O", "O", "Zr", "Zr", "Zr", "O", "O", "O", "O", "O", "O", "O", "O", "O", "O", "O", "O", "O", "O", "O", "O", "O", "O", "F", "F", "F", "Zr", "Zr", "Zr", "F", "F", "F", "Zr", "Zr", "Zr", "Zr", "Zr", "Zr", "O", "O", "O", "Zr", "Zr", "Zr", "F", "F", "F", "F", "F", "F", "F", "F", "F", "F", "F", "F", "F", "F", "F", "F", "F", "F"], "positions": [[-1.879, 9.416, 2.0], [3.769, 5.708, 2.004], [9.416, 1.998, 2.005], [0.907, 5.067, 2.582], [7.224, 8.771, 2.582], [6.556, 1.361, 2.582], [2.499, 2.95, 2.812], [8.82, 6.657, 2.812], [3.168, 10.36, 2.813], [-0.054, 2.424, 2.918], [0.618, 9.832, 2.919], [6.268, 6.127, 2.92], [7.983, 3.722, 3.116], [1.662, 0.015, 3.116], [2.332, 7.427, 3.116], [5.018, 4.027, 3.456], [-0.633, 7.733, 3.457], [10.669, 0.321, 3.457], [-1.568, 9.925, 3.79], [9.733, 2.516, 3.792], [4.082, 6.22, 3.792], [-1.375, 4.358, 3.854], [4.276, 0.652, 3.855], [4.945, 8.062, 3.856], [0.73, 3.923, 4.081], [7.05, 7.628, 4.082], [6.382, 0.217, 4.083], [3.832, 2.529, 4.253], [-1.818, 6.235, 4.253], [4.502, 9.94, 4.254], [2.77, 4.612, 4.528], [-2.88, 8.319, 4.529], [8.421, 0.907, 4.529], [1.165, 7.793, 4.724], [6.815, 4.087, 4.724], [0.496, 0.382, 4.725], [1.828, 2.098, 4.913], [8.149, 5.802, 4.914], [2.499, 9.507, 4.915], [0.273, 5.912, 4.964], [5.924, 2.207, 4.965], [6.593, 9.616, 4.966], [-0.662, 2.122, 5.224], [0.008, 9.532, 5.225], [5.658, 5.827, 5.225], [8.57, 3.279, 5.473], [2.92, 6.984, 5.473], [-2.73, 10.69, 5.473], [4.519, 10.374, 6.207], [-1.801, 6.669, 6.206], [3.85, 2.964, 6.206], [1.004, 3.945, 6.524], [7.324, 7.65, 6.524], [6.655, 0.24, 6.524], [0.896, 7.701, 6.846], [6.547, 3.996, 6.846], [0.227, 0.291, 6.847], [5.557, 2.023, 7.133], [6.227, 9.432, 7.133], [-0.093, 5.728, 7.133], [4.92, 7.872, 7.328], [4.251, 0.462, 7.329], [-1.4, 4.168, 7.329], [0.384, 9.773, 7.35], [6.034, 6.068, 7.351], [-0.286, 2.363, 7.35], [8.606, 3.54, 7.556], [-2.695, 10.95, 7.556], [2.955, 7.245, 7.556], [-1.582, 9.147, 7.569], [9.718, 1.737, 7.569], [4.068, 5.441, 7.569], [8.419, 0.177, 7.763], [2.768, 3.882, 7.762], [-2.882, 7.587, 7.763], [2.446, 9.319, 8.055], [1.777, 1.909, 8.055], [8.097, 5.614, 8.056], [-3.982, 9.368, 8.378], [7.319, 1.958, 8.378], [1.668, 5.663, 8.378], [5.148, 10.347, 8.698], [4.479, 2.937, 8.697], [-1.171, 6.642, 8.697], [0.408, 10.025, 9.425], [-0.262, 2.615, 9.424], [6.058, 6.32, 9.425], [8.979, 3.786, 9.684], [2.659, 0.082, 9.684], [3.328, 7.491, 9.684], [3.072, 11.108, 9.926], [-3.247, 7.403, 9.927], [2.403, 3.698, 9.926], [0.18, 0.096, 9.996], [6.499, 3.802, 9.995], [0.849, 7.506, 9.995], [2.176, 9.232, 10.165], [7.826, 5.527, 10.166], [1.506, 1.822, 10.165], [6.226, 8.677, 10.385], [5.556, 1.267, 10.384], [-0.094, 4.973, 10.384], [5.165, 10.779, 10.645], [4.495, 3.368, 10.644], [-1.155, 7.074, 10.645], [-3.704, 9.382, 10.835], [7.596, 1.972, 10.834], [1.946, 5.677, 10.833], [9.704, 1.542, 11.049], [-1.597, 8.952, 11.049], [4.053, 5.247, 11.049], [-1.418, 3.389, 11.143], [4.901, 7.094, 11.144], [-0.749, 10.799, 11.144], [3.975, 9.285, 11.451], [3.305, 1.876, 11.451], [-2.345, 5.581, 11.451], [0.336, 2.183, 11.783], [1.005, 9.593, 11.784], [6.655, 5.888, 11.784], [8.402, 3.463, 12.008], [-2.899, 10.873, 12.009], [2.751, 7.168, 12.008], [6.517, 10.335, 12.082], [5.847, 2.925, 12.082], [0.198, 6.63, 12.082], [8.123, 8.218, 12.334], [7.452, 0.808, 12.333], [1.802, 4.513, 12.332], [5.228, 7.605, 12.941], [-1.091, 3.901, 12.94], [4.559, 0.197, 12.94]], "held_atoms": [0, 1, 2, 3, 4, 5, 6, 7, 8, 9, 10, 11, 12, 13, 14, 15, 16, 17, 18, 19, 20, 21, 22, 23, 24, 25, 26, 27, 28, 29, 30, 31, 32, 33, 34, 35, 36, 37, 38, 39, 40, 41, 42, 43, 44, 45, 46, 47], "kicked_atoms": [108], "direction_of_the_kick": [0, 0, 1], "moves_of_over_0.2_Å_by_the_end_of_the_trial_at_11.11_eV": {"O 85": [-0.14, -0.22, 0.13], "Zr 102": [0.03, 0.19, 0.15], "O 108": [0.63, -0.54, 3.8], "Zr 111": [-0.06, -0.17, 0.23], "F 127": [-0.19, 0.05, 0.08], "F 130": [0.13, 0.32, -0.08]}}, "run_times": ["r²SCAN relaxation in VASP (132 atoms): 714 s on 32 vCPUs (Intel Xeon).", "single point in VASP (r²SCAN), 6 runs (131 to 132 atoms): 193 to 1,100 s each on 32 vCPUs (AMD EPYC, Intel Xeon).", "single points of a free atom or molecule in VASP, in several spin states (r²SCAN) (1 atoms): 37 s on 16 vCPUs (AMD EPYC).", "a leg of a r²SCAN trajectory in VASP, 9 runs (132 atoms): 667 to 6,208 s each on 32 vCPUs (AMD EPYC, Intel Xeon).", "single points in VASP (r²SCAN, r²SCAN+rVV10, PBEsol, RPBE), 2 runs (131 to 132 atoms): 331 to 415 s each on 32 vCPUs (Intel Xeon).", "single points of a free atom or molecule in VASP, in several spin states (r²SCAN, r²SCAN+rVV10, PBEsol, RPBE) (1 atoms): 45 s on 16 vCPUs (AMD EPYC).", "r²SCAN single point in VASP, with Bader's charges by critic2 (132 atoms): 221 s on 32 vCPUs (Intel Xeon).", "single points in VASP (r²SCAN, HSE06), 2 runs (131 to 132 atoms): 1,382 to 1,672 s each on 32 vCPUs (AMD EPYC, Intel Xeon).", "single points of a free atom or molecule in VASP, in several spin states (r²SCAN, HSE06) (1 atoms): 55 s on 16 vCPUs (AMD EPYC)."]}